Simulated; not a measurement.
{"formula": "Ba2GdInTe5", "space_group": "Cmc2_1", "property": "the band gap in LAK, TASK, mTASK or HLE17, semilocal stand-ins for a hybrid", "method": {"name": "a meta-GGA made for gaps, starting from the crystal as relaxed in r²SCAN+rVV10", "program": "VASP 6.6.1", "settings": {"functional": "HLE17"}, "run_in": "HLE17", "in_general": "Each meta-GGA is self-consistent on the ground state's structure and magnetic order, without spin–orbit coupling. Against measured gaps, our mean signed errors for s–p semiconductors and for insulators over 4.5 eV were: TASK +0.1 and −0.5 eV, mTASK +0.4 and +0.5, LAK −0.2 and −2.4, HLE17 −0.3 and −1.7, and r²SCAN −0.6 and −2.5. All were low for oxides with empty d shells, and TASK averaged −0.7 in oxides and fluorides. VASP gives the levels, and our own scripts find the band edges. Any check in GPAW calls Libxc through a wrapper of our own for LAK and HLE17, and makes some of its PAW files afresh.", "caveats": ["In an insulator, potentials of this kind put the f levels of Gd too near the Fermi level. So a real gap that involves them usually comes out too small, and is often missing where the shell holds electrons.", "HLE17's authors scaled its exchange and correlation empirically, partly to match semiconductors' measured band gaps, and this crystal may have been among those used."]}, "notes": ["In an insulator, potentials of this kind put the f levels of Gd too near the Fermi level. So a real gap that involves them usually comes out too small, and is often missing where the shell holds electrons."], "values": {"band_gap_in_HLE17_in_eV": 0.49, "excess_of_the_least_direct_gap_over_the_band_gap_in_HLE17_in_eV": 0.03}, "structure": {"cell": {"a": 4.56, "b": 20.265, "c": 14.185}, "sites": [["Ba", "4a", 0, 0.1189, 0], ["Ba", "4a", 0, 0.1298, 0.3659], ["Gd", "4a", 0, 0.2085, 0.6645], ["In", "4a", 0, 0.4438, 0.2485], ["Te", "4a", 0, 0.048, 0.6315], ["Te", "4a", 0, 0.2925, 0.0196], ["Te", "4a", 0, 0.3102, 0.319], ["Te", "4a", 0, 0.3569, 0.6808], ["Te", "4a", 0, 0.4958, 0.9207]], "relaxed_in": "r²SCAN+rVV10", "starting_structure": "a measured one from the Crystallography Open Database"}, "notes_on_the_results": {"notes": ["Band gap in HLE17, by VASP, on the structure and in the magnetic order that r²SCAN+rVV10 gave: 0.49 eV, indirect. The least direct gap is 0.52 eV. That is in the zone of the magnetic cell, which is twice as large as the crystal's primitive cell and folds its bands.", "Band gap in r²SCAN+rVV10 itself, by our DFT code in the ground state: 1.05 eV, direct.", "Moments within atomic spheres in HLE17: Gd 6.77 μB (r²SCAN+rVV10 has 7.02)."]}, "run_times": {"this_calculation": ["VASP, HLE17 ground state and band-edge search, including its r²SCAN start (36 atoms, 8 k-points, spin-polarised): 3.8 h on 60 vCPUs (Intel Xeon)."]}}